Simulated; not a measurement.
{"formula": "SrAu2SiSe4", "space_group": "I222", "property": "second-order optical susceptibility", "method": {"name": "r²SCAN perturbation theory to third order, for the electrons at low frequency with the ions held, on the structure from r²SCAN+rVV10", "program": "The DFT code, with our own scripts for the figures over directions", "known_error": "In our tests on CdTe, ZnGeP₂, GaAs and ZnO, whose gaps in r²SCAN are under 1.5 eV, the largest entries were 1.2, 1.2, 1.35 and 3.2 times those measured with infrared light (ZnO's by Zu et al., arXiv:2304.14532), and a smaller entry was far rougher."}, "notes": ["The response has local fields but no excitons, and keeps r²SCAN's own gap, which is about 1.0 eV on its k-mesh, though a mesh can miss the band edges.", "d is half of χ⁽²⁾, in Voigt's notation with x, y and z along a, b and c. Symmetry, and Kleinman's at low frequency, gives the entries that aren't listed, and all change sign in the inverted crystal.", "A powder's d is Kurtz and Perry's root mean square over orientations, which ignores phase matching. The largest d is a size, without its sign.", "The values leave out spin–orbit coupling."], "caution": "The crystal's structure or ground state is in some doubt; see the notes after the results.", "structure": {"cell": {"a": 6.576, "b": 7.699, "c": 8.185}, "sites": [["Sr", "2a", 0, 0, 0], ["Au", "4h", 0.5, 0.3099, 0], ["Si", "2d", 0, 0.5, 0], ["Se", "8k", 0.1938, 0.3285, 0.1693]], "relaxed_in": "r²SCAN+rVV10", "starting_structure": "a calculated one, made by putting other elements into a structure from the Materials Project or the Crystallography Open Database and relaxing it with the learned potential PET-OMat"}, "values": {"powder_d_pm_per_V": 8.47, "largest_d_with_pump_and_harmonic_polarised_alike_pm_per_V": 11.6, "light_polarised_for_that_d": "at θ = 55° from z and φ = 45° from x", "d_pm_per_V": {"d14": -10.0}, "refractive_indices_for_light_polarised": {"along a": 2.803, "along b": 2.432, "along c": 2.627}, "miller_ratio_pm_per_V": 0.041}, "ground_state": {"method": "r²SCAN+rVV10", "program": "dft", "energy_above_hull_meV_per_atom": 49, "magnetic_order": "none"}, "notes_on_the_results": {"notes": ["Miller's ratio is the powder's d over the cube of the mean linear susceptibility. The run bounds its own numerical error at 0.02 pm/V in an entry of d.", "The remaining notes are on the crystal's structure and ground state.", "At its size, the gap in r²SCAN+rVV10 is typically 20 to 40% too narrow, by our tests, and can be under half the real one."]}, "run_times": {"this_property": ["r²SCAN DFPT Raman tensors and χ⁽²⁾ with their ground state (8 atoms, 4×4×4 k-mesh, 7×7×7 k-mesh for the density and further k-points of its own for the field's response): 7.3 min on 16 vCPUs (Intel Xeon)."]}}